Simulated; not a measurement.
{"formula": "Cu4AuZn4", "space_group": "I4/mmm", "property": "relaxed structure and formation energy", "method": {"name": "r²SCAN", "program": "dft", "known_error": "On alloys and other crystals with few anions or none in our tests, it missed measured formation enthalpies by 0.05 eV per atom and volumes by 1.5% on average. Its competing phases and elements may have used any of our builds. Put on one zero, their energies agreed within 0.13 meV per atom in nine of ten, but about one magnetic run in fifty ended in another state."}, "notes": ["A learned potential took the relaxation's first steps, and DFT finished it. No distortion of lower symmetry was looked for, except any that an order of spins or orbitals brings, so the crystal may be unstable against one.", "The values with spin–orbit coupling rest on a further run, with no atom moved. All the others leave it out.", "The hull is built from a list of measured and predicted phases of these elements, in the same method. Most of those were relaxed by a learned potential and then loosely by DFT, which in a few left the potential's cell as it was.", "In our tests the cohesive energies of 22 transition metals missed by 0.4 eV per atom on average, and a compound carries its elements' errors in proportion.", "The states at the Fermi level are averaged over about 0.1 eV.", "The formation energy is relative to fcc Cu, fcc Au and hcp Zn.", "Our list of phases has no other structure of this formula, so none was compared."], "structure": {"cell": {"a": 7.989, "c": 3.707}, "sites": [["Cu", "8h", 0.3274, 0.3274, 0], ["Au", "2a", 0, 0, 0], ["Zn", "8i", 0.3303, 0, 0]], "relaxed_in": "r²SCAN", "before_relaxation": {"source": "a calculated one from the Alexandria database", "space_group": "I4/mmm", "cell": {"a": 8.084, "c": 3.79}, "sites": [["Cu", "8h", 0.3273, 0.3273, 0], ["Au", "2a", 0, 0, 0], ["Zn", "8i", 0.3296, 0, 0]]}}, "values": {"formation_energy_eV_per_atom": -0.094, "energy_above_hull_meV_per_atom": 36, "cohesive_energy_eV_per_atom": 2.86, "band_gap_eV": 0.0, "states_at_fermi_level_per_eV_per_atom": 0.28, "unenhanced_sommerfeld_coefficient_mJ_per_K2_per_mol_of_atoms": 0.65, "density_g_per_cm3": 10.0, "volume_Å3_per_atom": 13.14, "magnetic_order": "none", "formation_energy_with_spin_orbit_eV_per_atom": -0.099, "band_gap_with_spin_orbit_eV": 0.0, "states_at_fermi_level_with_spin_orbit_per_eV_per_atom": 0.28, "dimensions_of_bonding": 3, "is_polar": false, "nearest_neighbours_Å": {"Cu–Cu": 2.55, "Cu–Zn": 2.62, "Au–Zn": 2.64}, "neighbours": {"Cu": "4 Cu (2 at 2.55 and 2 at 2.76 Å), 6 Zn (2 at 2.62 and 4 at 2.63 Å) and 2 Au at 2.69 Å [cuboctahedron]", "Au": "4 Zn at 2.64 Å and 8 Cu at 2.69 Å [cuboctahedron]", "Zn": "6 Cu (2 at 2.62 and 4 at 2.63 Å), 1 Au at 2.64 Å and 5 Zn (4 at 2.67 and 1 at 2.71 Å) [cuboctahedron]"}, "shortest_distances_of_other_pairs_Å": {"Au–Au": 3.71}, "lowest_mixture_of_other_formulas": [{"formula": "CuAuZn2", "space_group": "I-4m2", "share_of_atoms": 0.444, "formation_energy_eV_per_atom": -0.172, "structure_is_from": "Alexandria"}, {"formula": "Cu3Zn", "space_group": "Pm-3m", "share_of_atoms": 0.328, "formation_energy_eV_per_atom": -0.076, "structure_is_by_analogy": true}, {"formula": "Cu5Zn8", "space_group": "I-43m", "share_of_atoms": 0.228, "formation_energy_eV_per_atom": -0.126, "structure_is_from": "the Materials Project"}], "energy_above_that_mixture_meV_per_atom": 36}, "notes_on_the_results": {"notes": ["The CuAuZn₂ in the mixture lies 15 meV per atom below a measured form, which is in space group Fm-3m (COD 1510118).", "No lower state came from starting with parallel spins."]}, "run_times": {"relaxation_and_ground_state": ["The learned potential PET-MAD, first guess at the structure, which DFT may not use (9 atoms): 16 s on 4 vCPUs (AMD EPYC).", "r²SCAN single point, 5 runs (9 atoms): from 11 s (81 k-points, spin-polarised) to 36 s (1,029 k-points) on 4 vCPUs (Intel Xeon), summing to 1.9 min.", "r²SCAN relaxation (9 atoms, 320 k-points, 5 steps): 24 s on 4 vCPUs (Intel Xeon).", "r²SCAN single point with band energies (9 atoms, 375 k-points, bands at 229 k-points): 19 s on 16 vCPUs (Intel Xeon).", "r²SCAN single point with density of states (9 atoms, 192 k-points, 1,536-point k-mesh for the density of states): 37 s on 4 vCPUs (Intel Xeon).", "r²SCAN+SOC single point with density of states (9 atoms, 192 k-points, 1,536-point k-mesh for the density of states): 33 s on 16 vCPUs (Intel Xeon).", "Together these used 26 vCPU-minutes."]}}